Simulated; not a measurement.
{"material": "amorphous SiO₂/largely crystalline HfO₂ with an oxide layer of 50% La and 50% Tm", "family": "dipole layers between amorphous silica and largely crystalline hafnia", "design": {"dopant": "La", "codopant": "Tm", "share": 50}, "added_cations_1e14_per_cm2": {"La": 3.63, "Tm": 3.63}, "method": "Learned potentials made this structure. NEP89 quenched the two films, and PET-MAD relaxed them, and then, with every mass set to 25 u, melted the middle of the stack at 5000 K, held it at 3200 K for 4.5 ps, cooled it to 1400 K in 9 ps and then to 100 K, and relaxed it. r²SCAN in our DFT code at 500 eV (PAW, Γ point, dipole correction) then relaxed it for up to 12 steps, towards 0.12 eV/Å. Atoms tagged 0 stayed where the potentials put them, and those tagged 2 moved as one body. The undoped stacks' and crystalline oxides' values were calculated beforehand in our DFT code, with the same PAW files. A threshold shift is the vacuum step of a blank, which is the same stack with a layer of HfO₂, less this stack's. The learned potential is poor for open 4f shells, so it melted Lu in place of Tm, and only the DFT relaxation tells the two apart. There Tm is trivalent, with its 4f electrons held in the core, so their levels are left out of the gap.", "check_against_measurements": "This method missed its check: for six elements, differences between mean shifts were 0.32 V off, where 0.25 was allowed and predicting no change gives 0.44. That supports a large change's direction, and not its size. The other quantities are unchecked. No measured shift was compared for Tm.", "limits": "There is no silicon channel, gate metal or fixed charge, and the layer was put at the interface by hand. The potentials have no explicit long-range electrostatics. PET-MAD's energies favour large dipoles more than r²SCAN's do, so it probably exaggerates differences between layers. The slab's free faces can set its gap. The melt's height is fixed by an assumed volume for each oxide, which the added thickness mostly repeats.", "note": "This is one small glass. Its step scatters from glass to glass by 0.6 to 1.2 V, depending on the layer, so only the mean of many is a prediction. A state's shares are as our DFT code divides it among the atoms, and another division would give other shares.", "caution": "Some of these results are doubtful; see the notes after them.", "zero_of_the_shifts": "The blank only adds HfO₂ to HfO₂, which should shift nothing, yet its vacuum step lies 0.26 ± 0.05 V from that of the stack with no layer, for an unknown cause. So the zero of these shifts is unsure by about that much, and those from the blank were mostly more negative than the measured ones.", "threshold_shift_of_all_cells_V": {"mean": -0.441, "standard_error": 0.075, "cells": 128, "mean_from_the_stack_with_no_layer": -0.177}, "r2SCAN": {"vacuum_step_hafnia_less_silica_eV": -0.62, "slab_gap_eV": 4.409, "highest_filled_state_shares": {"O": 0.95, "Si": 0.0, "Hf": 0.05, "La": 0.0, "Tm": 0.0}, "lowest_empty_state_shares": {"O": 0.57, "Si": 0.04, "Hf": 0.1, "La": 0.21, "Tm": 0.07}, "threshold_shift_V": -1.241, "largest_force_left_eV_per_angstrom": 0.099, "dopants": {"La": {"effective_coordination_number": 5.13, "oxygen_bond_angstrom": 2.403, "share_of_its_oxygens_on_Si": 0.21, "share_of_its_oxygens_on_Hf": 0.89}, "Tm": {"effective_coordination_number": 5.12, "oxygen_bond_angstrom": 2.203, "share_of_its_oxygens_on_Si": 0.21, "share_of_its_oxygens_on_Hf": 0.84}}, "Si_O_Si_bridges": 43, "oxygens_on_one_Si": 10, "O_O_bonds": 0}, "structure_from_the_learned_potentials": {"cell_angstrom": [10.5, 10.5, 29.0], "elements": "O O O O Si O Si O O O O O Si O O Si Si Si O Si Si O O O Si O Si O O Si O O O Si O O O O O Si Si O O Si O O O O O Si Si O O O O O O Si Si O Si O O O Si Si O O Si O O Si O Hf Hf O O O O O O O O O O O O Hf O O Hf Hf O O O Hf Hf O O Hf O Hf Hf O Hf Hf Hf Hf O O Hf O Hf O O O O O O O O O O Hf O O O O Hf Hf Hf Hf O O O O Hf O Hf O O Hf O O O O La O O O Tm La O O Tm La Tm O O O O La Tm O", "tags": "01001111001000010100011011110001001000001110110010001011111100011010110121211222221112211222122211121112112111222212111121112122211212222221211111111111111111111111", "positions_angstrom": [[7.958, 3.794, 7.532], [6.271, 8.641, 9.922], [5.118, 6.359, 5.232], [9.864, 5.05, 5.981], [2.894, 9.769, 9.403], [0.883, 2.873, 9.72], [3.424, 4.92, 10.396], [6.713, 7.167, 12.159], [9.252, 0.925, 7.683], [0.346, 1.408, 5.55], [4.986, 5.212, 10.681], [6.62, 9.999, 7.546], [1.799, 3.466, 8.494], [5.679, 4.941, 7.32], [5.818, 0.955, 5.373], [1.732, 7.421, 10.733], [1.825, 1.175, 6.228], [6.314, 8.658, 11.559], [1.164, 7.209, 6.438], [4.845, 2.131, 5.923], [5.746, 4.946, 5.688], [6.423, 3.426, 9.601], [7.508, 9.536, 12.199], [1.703, 10.051, 6.233], [1.135, 1.373, 10.306], [4.956, 9.12, 12.192], [7.969, 6.251, 11.679], [2.834, 4.27, 11.731], [5.318, 7.782, 7.561], [0.31, 5.913, 7.012], [3.46, 8.271, 5.887], [1.651, 7.164, 12.317], [8.858, 8.914, 8.712], [5.643, 9.071, 8.495], [2.641, 8.812, 10.723], [2.117, 8.838, 8.312], [7.311, 4.863, 5.223], [4.976, 3.59, 5.171], [1.847, 2.175, 7.516], [2.095, 8.552, 6.713], [9.446, 7.511, 9.27], [1.145, 1.471, 11.911], [8.312, 0.519, 10.266], [9.296, 1.217, 6.054], [9.122, 6.337, 12.797], [3.222, 3.902, 9.144], [4.357, 10.012, 8.813], [9.771, 6.56, 8.038], [8.395, 6.755, 10.215], [6.4, 3.652, 8.004], [5.002, 7.804, 5.961], [8.697, 2.614, 5.477], [0.292, 7.701, 10.132], [8.28, 0.032, 5.504], [0.2, 0.209, 9.662], [9.894, 10.254, 12.496], [2.606, 6.276, 10.014], [9.215, 0.009, 9.023], [8.453, 0.317, 11.906], [2.364, 5.383, 14.167], [6.719, 10.214, 5.908], [3.318, 1.574, 5.65], [5.481, 2.404, 7.433], [1.83, 10.024, 13.681], [0.652, 0.555, 13.189], [8.514, 4.124, 6.035], [2.57, 0.778, 9.844], [6.064, 8.851, 5.284], [6.096, 4.051, 11.06], [7.479, 4.715, 11.63], [1.253, 4.799, 7.745], [2.236, 4.02, 13.204], [6.058, 2.54, 22.005], [8.762, 9.635, 19.566], [7.522, 2.537, 23.398], [9.918, 7.791, 20.23], [6.646, 3.01, 19.44], [0.804, 6.04, 22.008], [0.805, 9.544, 22.005], [0.807, 2.543, 22.015], [8.78, 9.553, 21.807], [3.568, 7.794, 23.764], [5.219, 0.638, 20.245], [6.803, 6.286, 16.345], [1.943, 0.014, 16.822], [6.375, 4.285, 23.827], [3.532, 9.554, 21.808], [1.086, 0.502, 18.591], [4.343, 6.419, 17.734], [3.567, 4.292, 23.774], [4.944, 7.788, 22.298], [7.527, 6.037, 23.396], [4.639, 7.769, 20.127], [1.13, 7.793, 23.817], [8.783, 2.541, 21.815], [4.938, 0.79, 22.297], [3.651, 6.053, 19.648], [0.715, 2.235, 17.8], [0.615, 4.114, 13.042], [10.189, 0.793, 22.3], [4.95, 2.351, 17.579], [6.159, 7.553, 17.829], [3.345, 5.86, 15.984], [6.38, 7.788, 23.823], [3.897, 9.68, 19.627], [5.329, 2.898, 14.254], [7.527, 9.542, 23.394], [4.682, 2.412, 19.519], [10.009, 0.824, 20.085], [4.947, 9.389, 17.944], [2.277, 6.04, 23.394], [6.054, 9.539, 22.008], [2.275, 2.541, 23.402], [8.814, 4.292, 23.771], [9.496, 4.331, 19.952], [1.123, 0.79, 23.826], [2.96, 1.075, 19.196], [4.429, 4.317, 20.125], [10.181, 9.422, 18.131], [5.064, 1.186, 15.216], [8.814, 0.789, 23.772], [7.461, 8.126, 19.315], [6.783, 5.735, 18.834], [8.493, 6.173, 19.699], [6.372, 0.79, 23.823], [3.355, 7.77, 14.944], [3.565, 0.793, 23.77], [1.126, 4.294, 23.829], [10.192, 7.793, 22.295], [8.496, 2.506, 19.384], [0.397, 6.133, 13.801], [10.191, 4.29, 22.303], [8.522, 3.34, 17.575], [8.782, 6.043, 21.811], [8.819, 7.794, 23.764], [3.534, 6.038, 21.811], [2.276, 9.545, 23.392], [3.532, 2.545, 21.816], [4.939, 4.286, 22.302], [4.741, 4.435, 15.484], [6.056, 6.036, 22.012], [0.745, 7.608, 18.603], [7.759, 0.599, 18.615], [1.741, 6.01, 19.347], [2.367, 4.333, 16.798], [1.625, 7.068, 16.86], [0.162, 4.493, 17.467], [7.086, 8.92, 16.504], [10.478, 7.887, 14.712], [9.557, 6.506, 18.04], [1.63, 8.841, 15.645], [9.115, 3.126, 14.032], [9.845, 5.234, 15.241], [7.068, 3.262, 15.145], [6.555, 4.204, 17.135], [8.206, 7.477, 15.099], [3.212, 8.592, 13.012], [3.075, 2.857, 13.937], [8.086, 1.659, 12.66], [0.24, 1.486, 14.428], [5.561, 3.136, 12.259], [2.798, 2.084, 16.218], [6.162, 0.334, 16.957], [2.048, 9.038, 19.257]]}, "structure_after_r2SCAN": {"cell_angstrom": [10.5, 10.5, 29.0], "elements": "O O O O Si O Si O O O O O Si O O Si Si Si O Si Si O O O Si O Si O O Si O O O Si O O O O O Si Si O O Si O O O O O Si Si O O O O O O Si Si O Si O O O Si Si O O Si O O Si O Hf Hf O O O O O O O O O O O O Hf O O Hf Hf O O O Hf Hf O O Hf O Hf Hf O Hf Hf Hf Hf O O Hf O Hf O O O O O O O O O O Hf O O O O Hf Hf Hf Hf O O O O Hf O Hf O O Hf O O O O La O O O Tm La O O Tm La Tm O O O O La Tm O", "tags": "01001111001000010100011011110001001000001110110010001011111100011010110121211222221112211222122211121112112111222212111121112122211212222221211111111111111111111111", "positions_angstrom": [[7.958, 3.794, 7.532], [6.242, 8.676, 9.932], [5.118, 6.359, 5.232], [9.864, 5.05, 5.981], [2.878, 9.795, 9.394], [0.826, 2.887, 9.668], [3.319, 5.019, 10.411], [6.558, 7.229, 12.12], [9.252, 0.925, 7.683], [0.346, 1.408, 5.55], [4.892, 5.282, 10.654], [6.62, 9.999, 7.546], [1.799, 3.466, 8.494], [5.679, 4.941, 7.32], [5.818, 0.955, 5.373], [1.64, 7.495, 10.778], [1.825, 1.175, 6.228], [6.196, 8.737, 11.557], [1.164, 7.209, 6.438], [4.845, 2.131, 5.923], [5.746, 4.946, 5.688], [6.372, 3.469, 9.603], [7.401, 9.594, 12.221], [1.703, 10.051, 6.233], [1.088, 1.399, 10.276], [4.847, 9.21, 12.197], [7.802, 6.299, 11.612], [2.678, 4.479, 11.764], [5.318, 7.782, 7.561], [0.31, 5.913, 7.012], [3.46, 8.271, 5.887], [1.537, 7.312, 12.368], [8.858, 8.914, 8.712], [5.643, 9.071, 8.495], [2.548, 8.89, 10.731], [2.117, 8.838, 8.312], [7.311, 4.863, 5.223], [4.976, 3.59, 5.171], [1.847, 2.175, 7.516], [2.095, 8.552, 6.713], [9.386, 7.493, 9.268], [1.094, 1.572, 11.867], [8.195, 0.523, 10.204], [9.296, 1.217, 6.054], [8.925, 6.474, 12.725], [3.177, 3.94, 9.197], [4.357, 10.012, 8.813], [9.771, 6.56, 8.038], [8.263, 6.728, 10.133], [6.4, 3.652, 8.004], [5.002, 7.804, 5.961], [8.697, 2.614, 5.477], [0.186, 7.704, 10.18], [8.28, 0.032, 5.504], [0.141, 0.22, 9.688], [9.751, 10.414, 12.423], [2.522, 6.379, 10.008], [9.173, 0.01, 9.024], [8.3, 0.411, 11.851], [2.008, 5.516, 14.197], [6.719, 10.214, 5.908], [3.318, 1.574, 5.65], [5.481, 2.404, 7.433], [1.588, 10.211, 13.691], [0.46, 0.755, 13.139], [8.514, 4.124, 6.035], [2.525, 0.811, 9.794], [6.064, 8.851, 5.284], [5.952, 4.08, 11.044], [7.314, 4.761, 11.663], [1.253, 4.799, 7.745], [1.912, 4.214, 13.156], [5.509, 2.887, 21.909], [8.289, 9.958, 19.47], [6.974, 2.884, 23.301], [9.426, 8.129, 20.133], [6.2, 3.356, 19.348], [0.256, 6.387, 21.912], [0.256, 9.891, 21.908], [0.259, 2.89, 21.918], [8.232, 9.9, 21.711], [3.02, 8.141, 23.667], [4.721, 0.978, 20.156], [6.412, 6.614, 16.133], [1.461, 0.296, 16.725], [5.826, 4.632, 23.731], [2.983, 9.901, 21.712], [0.62, 0.8, 18.496], [3.953, 6.756, 17.659], [3.018, 4.639, 23.678], [4.396, 8.135, 22.202], [6.979, 6.384, 23.3], [4.137, 8.113, 20.055], [0.581, 8.14, 23.72], [8.234, 2.888, 21.719], [4.39, 1.137, 22.201], [3.186, 6.39, 19.561], [0.258, 2.507, 17.674], [0.319, 4.328, 12.887], [9.64, 1.14, 22.203], [4.59, 2.633, 17.473], [5.764, 7.864, 17.639], [2.992, 6.076, 15.964], [5.832, 8.135, 23.727], [3.455, 10.004, 19.504], [4.938, 3.089, 14.191], [6.979, 9.889, 23.297], [4.254, 2.754, 19.404], [9.524, 1.159, 19.989], [4.547, 9.7, 17.841], [1.728, 6.387, 23.297], [5.506, 9.886, 21.912], [1.727, 2.888, 23.306], [8.266, 4.639, 23.674], [9.037, 4.663, 19.9], [0.575, 1.137, 23.73], [2.523, 1.413, 19.004], [3.952, 4.651, 20.022], [9.714, 9.73, 18.042], [4.627, 1.388, 15.114], [8.266, 1.136, 23.676], [7.006, 8.452, 19.153], [6.364, 6.059, 18.645], [8.025, 6.497, 19.592], [5.823, 1.137, 23.726], [2.991, 7.984, 14.955], [3.017, 1.14, 23.674], [0.578, 4.641, 23.732], [9.644, 8.14, 22.199], [8.043, 2.829, 19.318], [0.098, 6.334, 13.834], [9.642, 4.636, 22.206], [8.117, 3.664, 17.527], [8.233, 6.39, 21.715], [8.271, 8.141, 23.668], [2.986, 6.385, 21.715], [1.728, 9.892, 23.296], [2.984, 2.892, 21.72], [4.391, 4.633, 22.206], [4.396, 4.682, 15.409], [5.507, 6.383, 21.915], [0.279, 7.917, 18.528], [7.296, 0.925, 18.524], [1.274, 6.349, 19.307], [2.076, 4.59, 16.905], [1.174, 7.293, 16.8], [-0.199, 4.79, 17.473], [6.669, 9.255, 16.31], [10.05, 8.107, 14.641], [9.123, 6.799, 17.966], [1.209, 9.075, 15.604], [8.784, 3.328, 13.928], [9.6, 5.322, 15.19], [6.697, 3.39, 15.066], [6.178, 4.497, 17.008], [7.718, 7.876, 14.816], [3.03, 8.815, 13.038], [2.722, 3.033, 13.894], [7.867, 1.755, 12.552], [-0.036, 1.723, 14.309], [5.332, 3.182, 12.204], [2.403, 2.338, 16.207], [5.767, 0.66, 16.856], [1.597, 9.367, 19.144]]}, "notes_on_the_results": {"known_limit": "Where our DFT code holds a lanthanide's 4f shell in the core, it uses pslibrary's PAW files with an added f projector. That projector was set by agreement with VASP, so a repeat in VASP isn't wholly independent. "}, "run_times": ["melt and quench of 2 cells with the learned potential PET-MAD, 64 runs (164 atoms): 2,121 to 5,505 s each on 4 vCPUs (AMD EPYC, Intel Xeon).", "r²SCAN relaxation in our DFT code, 128 runs (164 atoms): 119 to 1,366 s each on 16 vCPUs (AMD EPYC, Intel Xeon).", "HSE06 single point in our DFT code, 4 runs (164 atoms): 464 to 1,400 s each on 16 vCPUs (AMD EPYC, Intel Xeon)."]}